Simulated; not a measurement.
{"formula": "Ga7Te10", "space_group": "R32", "property": "lattice thermal conductivity", "of": {"temperature_K": 600}, "method": {"name": "the phonons' Boltzmann equation with three-phonon, four-phonon and isotope scattering, and wave-like tunnelling between branches, on forces from r²SCAN+rVV10", "program": "The DFT code, phono3py 4.13 and FourPhonon 1.3, with our own scripts for the force constants", "known_error": "In our test of r²SCAN near 300 K on 44 crystals that are bonded in three dimensions, it lay typically 13% above single crystals' measured values and 50% above polycrystals', and one in ten was off by a factor of 2."}, "notes": ["The conductivity is a mean over directions, for the perfect lattice as it is at 0 K, whether or not that survives to this temperature.", "The force constants were fitted to the forces in 48 randomly displaced supercells, with Born charges found by perturbation theory with r²SCAN.", "The strongest bonds set the cubic forces' share, which says little of a loosely held atom.", "The carriers' medians are weighted by the heat that each mode carries, and that of the free path needn't be the product of the other two. These medians follow whichever modes still carry the heat, so more scattering can raise them.", "Branches are counted from the lowest at each wavevector.", "The phonons' mesh has 225 wavevectors, and a listed mode's share of the heat is that of all its equivalent wavevectors together. The modes nearest Γ also stand for the longer waves that the mesh misses, so their shares, and those of the lowest frequencies, depend on the mesh. The four-phonon rates are sampled at random, so the lifetime and share of a mode that is scattered mostly that way can be far off.", "Tunnelling between branches is in the conductivity, and is left out of the shares of the heat and of the medians.", "The grains' walls are taken to scatter every phonon. The values by axis within one grain have the bulk crystal's tunnelling.", "An element's sites are numbered in the order in which the structure lists them.", "Wavevectors q are in the reciprocal axes of the conventional cell.", "The values leave out spin–orbit coupling.", "The remaining notes are on the crystal's structure and ground state.", "Without spin–orbit coupling, a narrow gap in r²SCAN+rVV10 of a compound of Sb, Te, Hg or Tl can be too wide as well as too narrow."], "values": {"conductivity_W_per_m_K": 0.62, "conductivity_by_axis_W_per_m_K": {"a": 0.54, "b": 0.54, "c": 0.77}, "isotopically_pure_conductivity_W_per_m_K": 0.62, "conductivity_in_100_nm_grains_W_per_m_K": 0.43, "conductivity_by_axis_within_one_100_nm_grain_W_per_m_K": {"a": 0.35, "b": 0.35, "c": 0.59}, "frequency_below_which_heat_is_carried_in_100_nm_grains_cm-1": {"50%": 21, "90%": 65}, "percent_of_heat_by_the_lowest_three_branches_in_100_nm_grains": 73, "lattice_thermal_diffusivity_mm2_per_s": 0.48, "isochoric_heat_capacity_MJ_per_m3_K": 1.3, "heat_carriers": {"median_free_path_nm": 64, "median_speed_km_per_s": 1.6, "median_lifetime_ps": 38, "percent_of_heat_capacity_that_carries_half_the_heat": 0.2}, "frequency_below_which_heat_is_carried_cm-1": {"50%": 15, "90%": 51}, "percent_of_heat_by_frequency_cm-1": {"0 to 10": 17, "10 to 20": 46, "20 to 30": 19, "30 to 40": 4, "40 to 50": 3, "50 to 60": 3, "60 to 70": 2, "70 to 80": 2, "over 80": 4}, "percent_of_heat_by_branch": {"1": 31, "2": 36, "3": 15, "4": 2, "5": 0, "6": 1, "7 to 102": 14}, "modes_that_carry_the_most_heat": [{"branch": 3, "at": "q = (1/5, 0, 0)", "equivalent_wavevectors": 6, "frequency_cm-1": 15, "speed_km_per_s": 2.6, "lifetime_ps": 43, "percent_of_heat": 10.2}, {"branch": 1, "at": "q = (1/5, 0, 0)", "equivalent_wavevectors": 6, "frequency_cm-1": 9, "speed_km_per_s": 1.6, "lifetime_ps": 96, "percent_of_heat": 8.9}, {"branch": 2, "at": "q = (1/5, 0, 0)", "equivalent_wavevectors": 6, "frequency_cm-1": 9, "speed_km_per_s": 1.6, "lifetime_ps": 86, "percent_of_heat": 8.0}, {"branch": 1, "at": "q = (0, 1/5, 1/3)", "equivalent_wavevectors": 6, "frequency_cm-1": 13, "speed_km_per_s": 1.6, "lifetime_ps": 51, "percent_of_heat": 4.5}, {"branch": 2, "at": "q = (1/5, 0, 1/3)", "equivalent_wavevectors": 6, "frequency_cm-1": 15, "speed_km_per_s": 1.7, "lifetime_ps": 44, "percent_of_heat": 4.5}, {"branch": 2, "at": "q = (0, 1/5, 1/3)", "equivalent_wavevectors": 6, "frequency_cm-1": 15, "speed_km_per_s": 1.7, "lifetime_ps": 44, "percent_of_heat": 4.4}, {"branch": 2, "at": "q = (0, 0, 1/3)", "equivalent_wavevectors": 2, "frequency_cm-1": 11, "speed_km_per_s": 1.8, "lifetime_ps": 76, "percent_of_heat": 3.9}, {"branch": 1, "at": "q = (1/5, 0, 1/3)", "equivalent_wavevectors": 6, "frequency_cm-1": 15, "speed_km_per_s": 1.6, "lifetime_ps": 39, "percent_of_heat": 3.6}], "heat_capacity_weighted_anharmonic_linewidth_percent_of_frequency": 2.8, "that_linewidth_without_four_phonon_scattering_percent": 1.6, "cubic_forces_at_classical_thermal_displacements_percent_of_harmonic": 27, "four_phonon_percent_of_heat_carrying_phonons_scattering": 23, "tunnelling_percent_of_conductivity": 20}, "structure": {"cell": {"a": 14.389, "c": 17.886}, "sites": [["Ga", "6c", 0, 0, 0.069], ["Ga", "18f", 0.0042, 0.4166, 0.7488], ["Ga", "18f", 0.0787, 0.1929, 0.2691], ["Te", "6c", 0, 0, 0.332], ["Te", "9d", 0.5872, 0, 0], ["Te", "9e", 0.1717, 0, 0.5], ["Te", "18f", 0.0316, 0.4665, 0.3954], ["Te", "18f", 0.0532, 0.8621, 0.1279]], "relaxed_in": "r²SCAN+rVV10", "starting_structure": "a measured one from the Crystallography Open Database"}, "ground_state": {"method": "r²SCAN+rVV10", "program": "dft", "energy_above_hull_meV_per_atom": 0, "magnetic_order": "none"}, "notes_on_the_results": {"notes": ["The conductivity would be 37% higher without four-phonon scattering, and unchanged in the relaxation-time approximation.", "Our own correction for the longest sound waves, which phono3py's mesh samples poorly, gives 17% of the conductivity.", "Tunnelling isn't calculated again for the mean values without four-phonon scattering, with one isotope of each element and in grains, but is held at 0.13 W/(m K).", "By the fitted force constants, the lowest optical mode at Γ is 30 cm⁻¹, with 96% of its kinetic energy on Te (56% on Te2 and 33% on Te3); and the lowest mode of the waves that double the cell, at q = (0, 1/2, 1), is 23 cm⁻¹, with 86% of its kinetic energy on Te (41% on Te2 and 19% on Te3) and 14% on Ga. Under 40 cm⁻¹ the fit can be off by tens of cm⁻¹, and can hide a weak instability.", "A separate calculation of its harmonic spectrum, by frozen waves, found no imaginary mode at its own wavevectors."]}, "run_times": {"this_property": ["Drawing of randomly displaced supercells: 2 s on 4 vCPUs (AMD EPYC).", "r²SCAN+rVV10 single point, 52 runs: from 42 s (136 atoms, 2 k-points) to 2.5 min (170 atoms, 4 k-points) on 16 vCPUs (AMD EPYC), summing to 59 min.", "r²SCAN DFPT permittivity and Born charges with their ground state (34 atoms, 3×3×3 k-mesh, 5×5×5 k-mesh for the density and further k-points of its own for the field's response): 5.8 min on 16 vCPUs (Intel Xeon 6975P-C).", "phono3py and FourPhonon, phonon Boltzmann transport with three-phonon scattering and randomly sampled four-phonon processes, after a fit of force constants to given forces (34 atoms, 225 three-phonon q-points): 8.2 min on 16 vCPUs (AMD EPYC).", "Together these used 20 vCPU-hours."]}}